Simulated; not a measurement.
{"material": "amorphous Si₇₀Y₁₆B₁₄ oxide", "nominal_atomic_percent": {"B": 4.91, "O": 64.91, "Si": 24.56, "Y": 5.61}, "how_its_cells_were_made": "The learned potential PET-MAD-S 1.6 cooled 6 melts of about 98 atoms (starting temperature 4200 to 4500 K) at 110 to 120 K/ps, with its pressure corrected to DFT's, to 45% of their starting temperature, and then to 300 K in a few ps. VASP, in r²SCAN+rVV10 without spin, then relaxed each glass's atoms and volume at 0 K. Springs kept the hot anions from pairing. So fast a quench leaves more disorder than a real glass has, and the composition may really crystallise or unmix.", "cell": "Number 1 of 6. One cell's values scatter about the glass's.", "atoms_in_the_cell": {"B": 5, "O": 63, "Si": 24, "Y": 5}, "structure": {"method": "A learned potential's quench, last relaxed in r²SCAN+rVV10 by our DFT code.", "cubic_cell_side_angstrom": 11.099, "positions_angstrom": {"B": [[5.59, 8.14, 8.55], [3.41, 2.01, 9.66], [6.83, 4.75, 3.35], [0.94, 0.8, 7.58], [4.17, 9.9, 8.53]], "O": [[2.04, 3.81, 6.33], [4.53, 2.4, 10.33], [3.02, 3.79, 1.23], [0.71, 2.13, 7.94], [4.03, 8.44, 0.53], [10.89, 6.25, 10.57], [10.98, 9.07, 5.23], [8.89, 3.93, 6.54], [5.41, 9.43, 8.95], [1.43, 7.25, 6.62], [7.98, 8.78, 6.96], [4.69, 5.21, 8.35], [5.61, 5.05, 3.9], [5.92, 0.41, 3.07], [3.36, 2.37, 8.25], [8.64, 4.98, 0.13], [3.09, 9.57, 9.3], [8.15, 0.11, 1.67], [2.78, 6.95, 9.86], [9.03, 6.36, 7.61], [6.98, 2.88, 0.21], [10.41, 10.05, 0.79], [5.99, 8.95, 5.31], [7.28, 4.69, 8.54], [1.21, 2.08, 1.77], [1.86, 4.44, 8.85], [6.95, 0.09, 6.32], [6.35, 7.2, 9.11], [2.39, 1.35, 10.21], [7.87, 4.4, 4.14], [4.04, 10.69, 7.4], [2.58, 3.06, 3.83], [1.48, 8.95, 0.02], [9.84, 4.31, 8.98], [3.6, 1.29, 2.37], [6.79, 6.61, 6.22], [10.28, 0.58, 3.07], [6.01, 5.25, 10.72], [6.49, 2.96, 5.92], [10.22, 1.37, 0.52], [6.57, 1.46, 9.05], [4.31, 6.83, 5.2], [4.75, 7.82, 7.44], [6.94, 4.83, 2.01], [2.51, 9.37, 5.58], [11.08, 3.84, 0.17], [9.92, 8.27, 2.86], [8.47, 9.74, 4.59], [0.48, 10.9, 8.32], [3.14, 5.64, 3.23], [5.04, 7.36, 2.7], [3.94, 0.39, 4.93], [9.11, 7.25, 5.12], [0.86, 4.99, 4.24], [1.11, 6.22, 1.78], [0.21, 2.48, 4.79], [10.02, 3.09, 2.55], [6.26, 9.37, 1.6], [1.54, 7.57, 3.97], [3.95, 9.81, 2.81], [1.8, 0.66, 6.48], [5.92, 0.53, 0.38], [8.74, 2.06, 4.7]], "Si": [[6.05, 1.82, 10.5], [4.33, 0.22, 3.33], [8.28, 7.24, 6.5], [9.64, 8.61, 4.38], [2.87, 8.44, 10.5], [5.51, 7.57, 5.99], [6.03, 5.55, 9.11], [10.07, 2.03, 3.83], [1.29, 8.29, 5.42], [7.37, 9.79, 5.79], [6.58, 10.95, 1.68], [10.9, 2.66, 1.26], [10.04, 4.9, 10.46], [8.75, 4.79, 7.89], [9.73, 0.15, 1.59], [3.0, 10.79, 6.07], [2.68, 2.62, 2.26], [7.13, 4.46, 0.48], [1.41, 3.57, 4.81], [7.92, 3.32, 5.36], [4.8, 8.74, 1.91], [4.54, 6.21, 3.7], [1.61, 6.11, 3.32], [1.94, 3.17, 7.86]], "Y": [[10.87, 7.88, 1.05], [5.67, 1.51, 7.15], [1.99, 5.14, 11.05], [0.84, 11.01, 10.39], [2.87, 6.16, 7.73]]}}, "density": {"method": "The volume that VASP's r²SCAN+rVV10 gave after the learned potential's quench.", "known_error": "It was 4% from the measured density (root mean square) in 45 oxide glasses and dense films.", "g_per_cm3": 2.65}, "thermal_conductivity": {"method": "Calculated by the harmonic theory of Allen and Feldman, in r²SCAN+rVV10 without spin, by our plane-wave PAW DFT code. That relaxed the cell's atoms again at its volume, to 0.003 eV/Å, and found its force constants by perturbation theory, at 500 eV and Γ. They were interpolated to 4×4×4 wavevectors, with the long-ranged forces of the Born charges. A mode's diffusivity sums its couplings to the others by the heat flux, and we gave that sum's delta function a Gaussian's standard deviation of 1.5 meV, which is four spacings of the lower half of the modes. The modes have Bose–Einstein statistics, and the structure is frozen at every temperature. Anharmonicity, the long free paths of sound waves, any electrons' heat and a film's interfaces are left out.", "known_error": "It usually reads low, and it failed its check on films. For about 55 bulk oxide glasses at room temperature, it gave a median 0.8 of the measured value, and 0.65 to 1.1 for eight in ten. About a quarter of those were measured as diffusivities, which we multiplied by our own heat capacities. For 19 oxide and nitride films the median was 0.8 too, but that range was 0.5 to 1.6, and it predicted the changes between one laboratory's films no better than assuming none. In–Zn and In–Ga–Zn oxides read 0.45 to 0.75, and no oxide of Hf or Zr could be checked. Other temperatures are nearly unchecked, and the cold values can be much lower still, as Si₃N₄'s was at 100 K.", "at_300_k_w_per_m_k": 0.724, "along_x_y_and_z_at_300_k_w_per_m_k": [0.709, 0.655, 0.809], "by_temperature_w_per_m_k": {"100 K": 0.388, "150 K": 0.515, "200 K": 0.605, "250 K": 0.672, "300 K": 0.724, "400 K": 0.798, "500 K": 0.846, "600 K": 0.878}}, "dielectric_response": {"method": "Perturbation theory in r²SCAN+rVV10 by our DFT code, on a shifted 2×2×2 mesh, with the ions' part from the harmonic modes at Γ. One soft mode can dominate that part in a cell.", "known_error": "These weren't themselves checked against measurements. In 356 oxide cells both constants were a median 2% above those of a method in VASP, whose static constant erred by about 25% against measured oxides. That one was 1.6 to 1.8 times too high for five of nine films with much La or Zr, and only 0.4 to 0.6 of the four highest measured constants, those of Nb₂O₅, SrTa₂O₆, LaLuO₃ and a bismuth borate.", "electronic_dielectric_constant": 2.39, "static_dielectric_constant": 5.36, "mean_born_charges_e": {"B": 2.16, "O": -1.68, "Si": 3.23, "Y": 3.51}}, "run_times": ["r²SCAN+rVV10 relaxation, perturbation theory with a field and Allen–Feldman sums in our DFT code (97 atoms): 388 s on 16 vCPUs (AMD EPYC)."]}